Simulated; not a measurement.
{"formula": "Ge2BrCl3", "space_group": "C2/m", "property": "Bader charges", "method": {"name": "r²SCAN+rVV10, with Bader's analysis of the density", "program": "our DFT code", "known_error": "In our tests on over 100 crystals, our DFT code's and VASP's mean charges of an element differed by 0.01 e in the median, and by about 0.3 e at most, in perchlorates, where our DFT code's match a calculation with all the electrons."}, "notes": ["Sites are numbered by element in the order of the structure's list, and are given only where an element's atoms differ by 0.05 e or more.", "A Bader charge is not an oxidation state: in a salt it's usually smaller, and in an alloy it also counts how the atoms share the space.", "Our own script averages the atoms' charges, and gives any maximum of the density on a bond between two like atoms of a non-metal or metalloid to those atoms.", "The remaining notes are on the crystal's structure and ground state.", "The gap of a halide in r²SCAN+rVV10 is typically 25 to 35% too narrow, by our tests."], "structure": {"cell": {"a": 17.23, "b": 3.848, "c": 12.162, "beta": 122.25}, "sites": [["Ge", "4i", 0.1366, 0, 0.3753], ["Ge", "4i", 0.365, 0, 0.1232], ["Br", "4i", 0.0826, 0, 0.6986], ["Cl", "4i", 0.2175, 0, 0.088], ["Cl", "4i", 0.2855, 0, 0.4141], ["Cl", "4i", 0.4103, 0, 0.7854]], "relaxed_in": "r²SCAN+rVV10", "starting_structure": "a calculated one from the Alexandria database"}, "values": {"mean_charges_e": {"Ge": 1.13, "Br": -0.49, "Cl": -0.59}, "charges_of_unlike_sites_e": {"Ge1": 1.16, "Ge2": 1.09}, "mean_basin_volumes_Å3": {"Ge": 19.2, "Br": 36.6, "Cl": 29.8}}, "ground_state": {"method": "r²SCAN+rVV10", "program": "our DFT code", "energy_above_hull_meV_per_atom": 50, "magnetic_order": "none"}, "notes_on_the_results": {"notes": ["The basins leave out 4% of the cell, where the density is under 0.001 electrons per bohr³.", "The remaining notes are on the crystal's structure and ground state.", "Another structure of this formula, one from our own calculations in space group Pmn2_1, lies 34 meV per atom below the crystal."]}, "run_times": {"this_property": ["Our DFT code, r²SCAN+rVV10 single point with Bader charges (12 atoms, 120 k-points): 13 s on 16 vCPUs (Intel Xeon)."]}}